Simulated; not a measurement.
{"formula": "SrRuRhAs2", "space_group": "I-4m2", "property": "plasma frequency and Fermi velocity", "method": {"name": "r²SCAN", "program": "The DFT code and BoltzTraP2 26.3.1", "known_error": "In our tests on 28 metals, its plasma frequencies missed the measured ones by 13% in the median and were mostly too high, most of all in the magnets Fe and FeSn, at 1.7 and 2.6 times the measured."}, "notes": ["BoltzTraP2 interpolated the bands from 187 irreducible k-points. The sums over the Fermi surface are at 300 K, without spin–orbit coupling. The plasma frequency is Drude's, unscreened. All electrons are taken to have one mean free path λ, which isn't calculated. Correlations that make electrons heavier are left out."], "structure": {"cell": {"a": 4.088, "c": 12.011}, "sites": [["Sr", "2a", 0, 0, 0], ["Ru", "2c", 0, 0.5, 0.25], ["Rh", "2d", 0, 0.5, 0.75], ["As", "4e", 0, 0, 0.359]], "relaxed_in": "r²SCAN", "starting_structure": "a calculated one from the Open Quantum Materials Database"}, "values": {"plasma_frequency_eV": 3.41, "rms_fermi_velocity_1e5_m_per_s": 4.93, "resistivity_times_mean_free_path_1e-16_ohm_m2": 22.7, "lowest_plasma_frequency_eV": 2.39, "highest_plasma_frequency_eV": 3.81, "resistivity_times_mean_free_path_along_best_axis_1e-16_ohm_m2": 19.1, "resistivity_times_mean_free_path_along_worst_axis_1e-16_ohm_m2": 36.5}, "ground_state": {"method": "r²SCAN", "program": "dft", "energy_above_hull_meV_per_atom": 0, "magnetic_order": "none"}, "notes_on_the_results": {"notes": ["The plasma frequency is 3.81 eV in the ab plane and 2.39 along c, with a root mean square of 3.41. On their own k-mesh, these sums have 0.37 states per eV and atom at the Fermi level.", "The resistivity times λ is 19.1 × 10⁻¹⁶ Ω m² in the ab plane and 36.5 along c, with a harmonic mean of 22.7."]}, "run_times": {"this_property": ["r²SCAN single point with band energies, 3 runs (5 atoms, 512 k-points): from 16 s (bands at 87 k-points) to 30 s (bands at 320 k-points) on 4 vCPUs (AMD EPYC), summing to 68 s.", "BoltzTraP2, band interpolation and Boltzmann transport, 2 runs (5 atoms, 5 bands): 6 s (187 irreducible k-points) and 7 s (87 irreducible k-points) on 4 vCPUs (AMD EPYC).", "Together these used 5.4 vCPU-minutes."]}}